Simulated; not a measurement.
{"formula": "Sr2Si", "space_group": "Pnma", "property": "effective masses", "method": {"name": "r²SCAN without spin–orbit coupling or phonons, as the bare bands' conductivity masses, averaged over each edge's carriers at 300 K", "program": "The DFT code and BoltzTraP2 26.3.1", "known_error": "In our tests against HSE06 with spin–orbit coupling, r²SCAN's mean masses were 8% off for the electrons of 12 semiconductors and 13% off for the holes of nine, which were mostly too light."}, "notes": ["A carrier's mass is the harmonic mean over directions.", "The distance to the next band is the least at one k-point, among the states within 0.1 eV of the edge."], "structure": {"cell": {"a": 8.126, "b": 5.142, "c": 9.584}, "sites": [["Sr", "4c", 0.0178, 0.25, 0.1736], ["Sr", "4c", 0.1505, 0.25, 0.5787], ["Si", "4c", 0.2529, 0.25, 0.8986]], "relaxed_in": "r²SCAN", "starting_structure": "a measured one from the Crystallography Open Database"}, "values": {"electron_mass_mₑ": 0.29, "electron_masses_by_direction_mₑ": {"along b": 0.15, "along a": 0.53, "along c": 0.62}, "electron_density_of_states_mass_mₑ": 0.34, "effective_density_of_conduction_states_at_300_K_per_cm3": 5.1e+18, "conduction_bottom_at": "Γ", "distance_to_the_next_conduction_band_eV": 0.65, "hole_mass_mₑ": 0.65, "hole_masses_by_direction_mₑ": {"along b": 0.34, "along a": 0.77, "along c": 2.4}, "hole_density_of_states_mass_mₑ": 1.3, "effective_density_of_valence_states_at_300_K_per_cm3": 3.8e+19, "valence_top_at": "Γ", "distance_to_the_next_valence_band_eV": 0.0}, "ground_state": {"method": "r²SCAN", "program": "dft", "energy_above_hull_meV_per_atom": 0, "magnetic_order": "none"}, "notes_on_the_results": {"notes": ["The remaining notes are on the crystal's structure and ground state.", "At its size, the gap in r²SCAN is typically 20 to 40% too narrow, by our tests, and can be under half the real one."]}, "run_times": {"this_property": ["r²SCAN single point with band energies, 6 runs (12 atoms, 60 k-points): from 5 s (bands at 36 k-points) to 20 s (bands at 320 k-points) on 16 vCPUs, summing to 96 s.", "BoltzTraP2, band interpolation and Boltzmann transport (12 atoms, 6 bands, 681 irreducible k-points): 13 s on 4 vCPUs (Intel Xeon).", "Together these used 26 vCPU-minutes."]}}